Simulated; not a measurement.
{"formula": "Bi3In5S12", "space_group": "C2/m", "property": "point defect", "of": {"defect": "Mg on In's site", "site": ["In", "2c", 0, 0, 0.5]}, "method": {"name": "HSE06 supercell at one k-point, with the atoms held where r²SCAN left them after a search in PBEsol, and corrected for its size", "program": "VASP 6.6.1, with our DFT code for the band gap and the permittivities, and pydefect 0.10.1 for the correction"}, "notes": ["This Mg has no valence electron left to give once the defect's charge is −1, so at +1 the further holes are on the host's atoms. Only the nearest neighbours are listed, so longer bonds may be left out.", "The remaining notes are on the crystal's structure and ground state.", "With spin–orbit coupling a gap in r²SCAN is usually too narrow, so it needn't be nearer the real one than the gap without."], "caution": "The crystal's structure or ground state is in some doubt; see the notes after the results.", "structure": {"cell": {"a": 33.423, "b": 3.892, "c": 14.464, "beta": 90.36}, "sites": [["Bi", "4i", 0.1344, 0, 0.4855], ["Bi", "4i", 0.3228, 0, 0.7699], ["Bi", "4i", 0.447, 0, 0.2902], ["In", "2a", 0, 0, 0], ["In", "2c", 0, 0, 0.5], ["In", "4i", 0.0698, 0, 0.22], ["In", "4i", 0.2179, 0, 0.9161], ["In", "4i", 0.3264, 0, 0.2799], ["In", "4i", 0.4022, 0, 0.0059], ["S", "4i", 0.0057, 0, 0.3187], ["S", "4i", 0.0621, 0, 0.9013], ["S", "4i", 0.1144, 0, 0.6816], ["S", "4i", 0.1251, 0, 0.1028], ["S", "4i", 0.193, 0, 0.3482], ["S", "4i", 0.2217, 0, 0.7372], ["S", "4i", 0.2277, 0, 0.0902], ["S", "4i", 0.3185, 0, 0.4591], ["S", "4i", 0.3376, 0, 0.1016], ["S", "4i", 0.397, 0, 0.6897], ["S", "4i", 0.4472, 0, 0.4729], ["S", "4i", 0.4661, 0, 0.8947]], "relaxed_in": "r²SCAN", "starting_structure": "a calculated one from the Materials Project"}, "values": {"host_band_gap_eV": 2.09, "stable_charges": [1, -1], "transition_levels": [{"charges": "+1/-1", "above_valence_band_eV": 0.15, "below_conduction_band_eV": 1.94}]}, "ground_state": {"method": "r²SCAN", "program": "our DFT code", "energy_above_hull_meV_per_atom": 10, "magnetic_order": "none"}, "notes_on_the_results": {"notes": ["Charges from +1 to −1 were calculated, in a supercell of 120 atoms whose images lie 11.7 Å apart. There, at one mean-value k-point, away from Γ, VASP relaxed eleven defect structures with PBEsol, and then, with r²SCAN, the best at each charge that the defect held. A relaxation stops, often at its first step in the second functional, once it is predicted to gain under 4 meV more in the first or 8 meV in the second, and that gain is counted. One that runs out of steps may have up to 50 meV left. The size correction (after Kumagai and Oba) uses a static permittivity of 28 to 62 by axis. Of three sites it is on the one that is lowest at a charge of −1, by 0.12 and 0.22 eV in PBEsol. Its other charges were started only there, and on another site its levels may differ. Of the six sites that In has, only three were calculated.", "VASP then ran HSE06 on two of the defect's structures and on the perfect cell, with the atoms held. Those are the states that were stable in r²SCAN or might become so, and the hybrid hasn't tested any other charge. The valence-band top is the perfect cell's highest level, moved by r²SCAN's step from its k-point to the true top, and the gap of 2.1 eV is HSE06's by our DFT code. These values leave out spin–orbit coupling, which narrows the ground state's gap by 0.12 eV.", "As the Fermi level rises through the gap, the defect's charge goes from +1 to −1. (+1/−1) lies 0.15 eV above the valence-band top and 1.94 eV below the conduction-band bottom. It takes more than one electron at once (negative U), and there the charge 0 lies 0.14 eV higher by a hydrogen-like estimate.", "Counting from the valence-band top, the study from r²SCAN's energies, in the same gap, has (+1/−1) at 0.11 eV.", "At a charge of −1, it has 6 S at 2.57 to 2.65 Å, where In had 6 S at 2.65 Å. At a charge of +1, it has 6 S at 2.45 to 2.72 Å, where In had 6 S at 2.65 Å, and lies 0.4 Å off the site, and one S atom has moved 0.9 Å off its site, and two S have formed a bond of 2.12 Å.", "The remaining notes are on the crystal's structure and ground state.", "The ground state's band edges weren't searched for again with spin–orbit coupling, so its gap with that may be too wide.", "Spin–orbit coupling narrows the gap in r²SCAN little, if at all. In our tests on such compounds of Pb, Bi or Po, that gap was typically 20 to 30% narrower than HSE06's, which may itself be too wide."], "on_the_method": {"known_error": "Only two deep acceptors' levels were checked, which were 0.06 and 0.13 eV deeper than measured."}}, "run_times": {"this_property": ["Our DFT code, r²SCAN single point (40 atoms, 20 k-points): 7 s on 16 vCPUs (AMD EPYC).", "Our DFT code, HSE06 single point with band energies (40 atoms, 10 k-points, bands at 4 k-points): 4.7 min on 32 vCPUs (AMD EPYC).", "Our DFT code, r²SCAN single point with band energies (40 atoms, 40 k-points, bands at 4 k-points): 12 s on 16 vCPUs (AMD EPYC).", "Our DFT code, r²SCAN DFPT Γ-point phonons, permittivity and Born charges with their ground state (40 atoms, 40 k-points, further k-points of its own for the field's response): 10 min on 16 vCPUs (AMD EPYC).", "Our DFT code, r²SCAN DFPT Γ-point phonons with their ground state (40 atoms, 96 k-points): 39 min on 16 vCPUs (AMD EPYC).", "pydefect, finite-size charge corrections, 15 runs: 2 to 6 s each on 4 vCPUs, summing to 42 s.", "Its runs, timed or not, include those on the perfect crystal, and the semilocal search for the defect's structures."]}}